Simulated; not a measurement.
{"formula": "FeCoGa2", "space_group": "I4/mmm", "property": "magnetic ordering temperature, exchange couplings and magnons", "method": {"name": "r²SCAN linear response, with a classical Monte Carlo", "program": "The DFT code and UppASD 6.0.2"}, "notes": ["The spins are turned slightly, with all the electrons free to relax, and the energy is mapped on E = −Σ J e·e over pairs of unit vectors, so a positive J favours parallel spins.", "The Curie–Weiss temperature is much rougher than an ordering temperature, and can have the wrong sign where couplings compete.", "A coupling's neighbours are the number of such pairs that an atom of its first site has, on average.", "The remaining notes are on the crystal's structure and ground state.", "r²SCAN puts the magnetic metals Cr, Fe and Co too low in energy beside many of their compounds, so one that has been made can seem unstable, most of all where that element is among its competing phases.", "r²SCAN can give a metal moments that are too large, or that the real one lacks, and can choose the wrong order."], "caution": "Some of these results are doubtful; see the notes after them.", "structure": {"cell": {"a": 3.906, "c": 6.382}, "sites": [["Fe", "2a", 0, 0, 0], ["Co", "2b", 0, 0, 0.5], ["Ga", "4d", 0, 0.5, 0.25]], "relaxed_in": "r²SCAN", "starting_structure": "a calculated one from the Alexandria database"}, "values": {"neel_temperature_K": 666, "mean_field_temperature_K": 836, "curie_weiss_temperature_K": -362, "model_keeps_the_order": true, "magnon_bandwidth_meV": 399, "fastest_magnon_speed_km_per_s": 110, "slowest_magnon_speed_km_per_s": 50, "mean_spins_with_what_they_induce_μB": {"Fe": 2.1, "Co": 0.68}, "chief_couplings": [{"pair": "Fe–Co", "distance_Å": 2.76, "neighbours": 4, "spins": "opposed", "J_meV": -5.0}, {"pair": "Fe–Co", "distance_Å": 3.19, "neighbours": 2, "spins": "parallel", "J_meV": 9.7}, {"pair": "Fe–Fe", "distance_Å": 3.91, "neighbours": 4, "spins": "parallel", "J_meV": 9.3}, {"pair": "Fe–Fe", "distance_Å": 4.22, "neighbours": 8, "spins": "opposed", "J_meV": -18.6}, {"pair": "Fe–Fe", "distance_Å": 6.38, "neighbours": 2, "spins": "parallel", "J_meV": 8.0}, {"pair": "Co–Co", "distance_Å": 3.91, "neighbours": 4, "spins": "parallel", "J_meV": -5.4}, {"pair": "Co–Co", "distance_Å": 4.22, "neighbours": 8, "spins": "opposed", "J_meV": -10.0}]}, "ground_state": {"method": "r²SCAN", "program": "dft", "energy_above_hull_meV_per_atom": 103, "magnetic_order": "antiferromagnetic"}, "notes_on_the_results": {"notes": ["In this calculation it is a metal.", "All of one atom's couplings add up to: Fe +243, Co +93.7 meV. In such a sum each counts as positive where it favours this order. The model fades them out between 12 and 24 Å, and each sum is of the faded ones, though the chief couplings are given whole. In the model, parallel spins lie 136 meV per spin above this order, with the structure held.", "In the model this order is stable against every small turn, so no spiral, canting or other order lies lower.", "Pairs with the small moments of Co carry 54% of the couplings. Such moments change their size as they turn, which the model leaves out, so the temperatures are rough.", "The magnons are from linear spin-wave theory without anisotropy. The higher magnons would be broadened by the electrons' spin flips.", "The response is on a k-mesh of 1,000 points, with a smearing of 0.1 eV.", "A metal's distant couplings converge slowly. In our test on 142 metals of up to 16 atoms, by the force theorem, a k-mesh 1.5 times as fine, with the couplings faded out by 36 Å, changed the mean-field temperature by a median 1%. It changed those stiffnesses and magnon speeds that we would give as values by a median 3%, and one in ten by over 14%, and it reversed the order's stability against small turns in 9 of the metals.", "The remaining notes are on the crystal's structure and ground state.", "The crystal's relaxation began in space group Fm-3m with 4 atoms in the primitive cell, and didn't keep that symmetry.", "Another structure of this formula, one from the Materials Project in space group P4/mmm, lies 11 meV per atom below the crystal.", "Against the structure on which the magnetic orders were first compared, the lowest one's relaxation strains the crystal by up to 10.0%."]}, "run_times": {"this_property": ["r²SCAN single point (8 atoms, 150 k-points, spin-polarised, light settings): 7 s on 4 vCPUs (AMD EPYC).", "r²SCAN single point with exchange couplings (8 atoms, 1,000 k-points, spin-polarised): 5.5 min on 8 vCPUs (Intel Xeon).", "UppASD, classical Heisenberg Monte Carlo temperature scan with the model's ground state and spin waves (4 spins and 4,860 couplings per cell, supercells of some thousands of spins): 7.9 min on 4 vCPUs (AMD EPYC).", "Together these used 76 vCPU-minutes."]}}